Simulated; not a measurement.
{"formula": "Na8Cu5O10", "space_group": "Cm", "property": "a calculation that gave no result", "of": {"calculation": "a switching path"}, "method": {"name": "a switching path, for the crystal as relaxed in r²SCAN", "program": "The DFT code for the ground state"}, "notes": ["The remaining notes are on the crystal's structure and ground state.", "r²SCAN can choose the wrong magnetic order, or give one to a crystal that really has none."], "caution": "The crystal's structure or ground state is in some doubt; see the notes after the results.", "structure": {"cell": {"a": 8.219, "b": 13.892, "c": 5.648, "beta": 111.67}, "sites": [["Na", "2a", 0, 0, 0], ["Na", "2a", 0.4305, 0, 0.9373], ["Na", "4b", 0.1119, 0.1337, 0.6834], ["Na", "4b", 0.1728, 0.3881, 0.7212], ["Na", "4b", 0.4386, 0.2195, 0.94], ["Cu", "2a", 0.323, 0, 0.364], ["Cu", "4b", 0.2912, 0.4006, 0.304], ["Cu", "4b", 0.2991, 0.1989, 0.3342], ["O", "2a", 0.7342, 0, 0.0511], ["O", "2a", 0.8732, 0, 0.56], ["O", "4b", 0.2361, 0.29, 0.08], ["O", "4b", 0.263, 0.0996, 0.1064], ["O", "4b", 0.3391, 0.2994, 0.5553], ["O", "4b", 0.3648, 0.108, 0.5936]], "relaxed_in": "r²SCAN", "starting_structure": "a calculated one from the Materials Project"}, "ground_state": {"method": "r²SCAN", "program": "dft", "energy_above_hull_meV_per_atom": 0, "magnetic_order": "antiferromagnetic"}, "notes_on_the_results": {"notes": ["The polarisation would be the change from a reference, a non-polar structure halfway to the reversed crystal, and each one that DFT was given couldn't be relaxed, or changed too far as it relaxed. The search found only far references, which take a large shear, or a shift of over 1.2 Å for some atom or 0.56 Å as a root mean square. A real crystal may well not switch by so long a route.", "The remaining notes are on the crystal's structure and ground state.", "Without a U, the gap in r²SCAN of a compound with moments on an open d shell can be several times too narrow."]}, "run_times": {"this_calculation": ["The learned potential PET-OMat, screening of polarisation-switching paths (46 atoms, 2 paths): 44 s on 4 vCPUs (AMD EPYC).", "r²SCAN relaxation, unconverged (46 atoms, 45 k-points, spin-polarised, 40 steps): 13 min on 16 vCPUs (AMD EPYC).", "r²SCAN relaxation, 5 runs (46 atoms, spin-polarised): from 57 s (48 k-points, 2 steps) to 4.5 min (36 k-points, 21 steps) on 16 vCPUs (AMD EPYC), summing to 14 min.", "r²SCAN single point, 2 runs (46 atoms, spin-polarised): 92 s (96 k-points) and 1.9 min (192 k-points) on 16 vCPUs (AMD EPYC).", "Together these used 8.1 vCPU-hours."]}}